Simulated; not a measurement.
{"formula": "CsScSiS4", "space_group": "P2_1/m", "property": "spin–orbit splittings at the band edges", "method": {"name": "r²SCAN with spin–orbit coupling", "program": "dft", "known_error": "In our tests on 11 semiconductors with no atom heavier than tellurium, r²SCAN's split-off energies were typically 5% under the measured ones (in Carrier and Wei, arXiv:cond-mat/0403409), while its gaps are usually too narrow, and its spin splittings have had only one test against measurement (Sakano et al., arXiv:1205.3005)."}, "notes": ["The bands, and so the gap, were made self-consistent with spin–orbit coupling, with no atom moved.", "The crystal has an inversion, which with time reversal keeps every level twofold, so no band's spins are split.", "Coordinates of k are in the reciprocal axes of the conventional cell.", "The remaining notes are on the crystal's structure and ground state.", "The gap in r²SCAN+rVV10 is typically 20 to 30% too narrow, by our tests."], "structure": {"cell": {"a": 6.105, "b": 6.606, "c": 9.243, "beta": 109.57}, "sites": [["Cs", "2e", 0.2463, 0.25, 0.4442], ["Sc", "2e", 0.2795, 0.25, 0.9558], ["Si", "2e", 0.7244, 0.25, 0.8469], ["S", "2e", 0.9196, 0.25, 0.6986], ["S", "2e", 0.9561, 0.25, 0.0722], ["S", "4f", 0.488, 0.0015, 0.8142]], "relaxed_in": "r²SCAN+rVV10", "starting_structure": "a calculated one from the Alexandria database"}, "values": {"r²SCAN_gap_without_the_coupling_eV": 2.26, "r²SCAN_gap_with_the_coupling_eV": 2.26, "valence_top_at": "near k = (0.21, 0, −0.17)", "conduction_bottom_at": "zone-boundary point k = (0.5, 0, −0.5)", "valence_spin_splitting_meV": 0, "valence_spin_splitting_coefficient_α_eV_Å": 0, "conduction_spin_splitting_meV": 0, "conduction_spin_splitting_coefficient_α_eV_Å": 0}, "ground_state": {"method": "r²SCAN+rVV10", "program": "dft", "energy_above_hull_meV_per_atom": 15, "magnetic_order": "none"}, "notes_on_the_results": {"notes": ["Without the coupling, neither edge is a threefold level that lies clear of the other bands, so no split-off energy is given."]}, "run_times": {"this_property": ["r²SCAN single point (14 atoms, 24 k-points): 11 s on 4 vCPUs (Intel Xeon).", "r²SCAN single point (14 atoms, 120 k-points): 25 s on 16 vCPUs (Intel Xeon).", "r²SCAN single point with band energies (14 atoms, 24 k-points, bands at 77 k-points): 6 s on 16 vCPUs (AMD EPYC).", "r²SCAN single point with band energies (14 atoms, 24 k-points, bands at 26 k-points): 12 s on 4 vCPUs (Intel Xeon).", "r²SCAN+SOC single point with band energies (14 atoms, 24 k-points, with a search for the band edges over many further k-points): 18 s on 16 vCPUs (Intel Xeon).", "Together these used 15 vCPU-minutes."]}}